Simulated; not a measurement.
{"formula": "RbGe3NbO9", "space_group": "P-6c2", "property": "dielectric response", "method": {"name": "r²SCAN perturbation theory, at 0 K", "program": "dft", "known_error": "In our tests against measurements, in r²SCAN, electronic permittivities under 5, in transition metals' compounds, were typically 10% off (4 crystals), and static ones under 20 were 4% off (85, mostly measured at room temperature)."}, "notes": ["The indices and the reflectance, at normal incidence, hold well below the gap and above the vibrations, and the polarisability is by Clausius and Mossotti's relation. A single permittivity is a mean over directions, and the single index and the reflectance follow from the mean electronic permittivity. The principal indices are listed lowest first, and the birefringence is their spread.", "Tensors have x along a and y in the plane of a and b, and a Born tensor is that of the atom at its site's listed position, with a row for each direction of the field. An element's sites are numbered in the structure's order.", "The listed frequencies are harmonic, at Γ and transverse, with each degenerate set given once. Stability away from Γ wasn't calculated.", "The static permittivity is for a cell that keeps its shape, so it leaves out any part from a piezoelectric strain.", "The remaining notes are on the crystal's structure and ground state.", "In a wide-gap oxide of Ti, V, Nb, Ta, Mo or W, the gap in r²SCAN is typically 0 to 15% below the measured edge of absorption, by our tests."], "structure": {"cell": {"a": 7.072, "c": 10.218}, "sites": [["Rb", "2a", 0, 0, 0], ["Ge", "6k", 0.4539, 0.0442, 0.25], ["Nb", "2c", "1/3", "2/3", 0], ["O", "6k", 0.4031, 0.2641, 0.25], ["O", "12l", 0.1059, 0.4359, 0.1105]], "relaxed_in": "r²SCAN", "starting_structure": "a measured one from the Crystallography Open Database"}, "values": {"static_permittivity": 9.85, "electronic_permittivity": 3.14, "ionic_permittivity": 6.7, "refractive_index": 1.77, "principal_refractive_indices": [1.739, 1.739, 1.839], "birefringence": 0.101, "reflectance_below_the_gap": 0.078, "electronic_polarisability_Å3_per_formula_unit": 22.0, "static_permittivity_tensor": [[8.52, 0, 0], [0, 8.52, 0], [0, 0, 12.5]], "electronic_permittivity_tensor": [[3.02, 0, 0], [0, 3.02, 0], [0, 0, 3.38]], "born_charges_e": [{"site": "Rb", "mean": 1.28, "tensor": [[1.4, 0, 0], [0, 1.4, 0], [0, 0, 1.04]]}, {"site": "Ge", "mean": 3.72, "tensor": [[2.85, -0.32, 0], [0.45, 4.44, 0], [0, 0, 3.88]]}, {"site": "Nb", "mean": 6.62, "tensor": [[5.86, 0, 0], [0, 5.86, 0], [0, 0, 8.14]]}, {"site": "O1", "mean": -1.85, "tensor": [[-1.49, 0.85, 0], [0.49, -2.93, 0], [0, 0, -1.13]]}, {"site": "O2", "mean": -2.25, "tensor": [[-1.84, -0.78, 1.0], [-0.77, -2.02, 0.87], [1.17, 1.19, -2.9]]}], "infrared_active_frequencies_cm-1": [52, 82, 111, 113, 167, 199, 223, 232, 266, 300, 331, 382, 421, 459, 540, 545, 716, 771, 787, 912, 914], "permittivity_that_each_adds": [0.34, 0.65, 0.03, 0.16, 0.1, 0.4, 0.06, 1.99, 0.54, 0.04, 0.67, 0.04, 0.24, 0.02, 0.01, 0.24, 0.61, 0.52, 0.02, 0.01, 0.0], "other_optical_frequencies_cm-1": [52, 66, 70, 115, 124, 125, 129, 152, 163, 177, 216, 248, 253, 256, 263, 318, 331, 391, 391, 411, 445, 446, 453, 480, 510, 512, 757, 777, 827, 828, 893, 960, 976], "highest_polar_longitudinal_frequency_cm-1": 926}, "measured": ["Measured: highest zone-centre phonon 990 cm⁻¹ (powder, Raman)."], "ground_state": {"method": "r²SCAN", "program": "dft", "energy_above_hull_meV_per_atom": 10, "magnetic_order": "none"}, "notes_on_the_results": {"notes": ["Of the 6.70 that the ions add to the mean permittivity, 1.99 comes from the vibration at 232 cm⁻¹ (kinetic energy 70% O and 28% Nb), 0.67 from that at 331 cm⁻¹ (75% O and 22% Nb) and 0.65 from that at 82 cm⁻¹ (84% Rb). The lowest vibration that adds 0.1 or more is at 52 cm⁻¹ (84% Rb), and adds 0.34. The polar vibrations' mean frequency, weighted by what each adds and taken over inverse squares, is 146 cm⁻¹.", "The lowest optical vibration's kinetic energy is 84% Rb, and the highest one's 89% O and 11% Ge."]}, "run_times": {"this_property": ["r²SCAN DFPT Γ-point phonons, permittivity and Born charges with their ground state (28 atoms, 48 k-points, further k-points of its own for the field's response): 1.8 min on 16 vCPUs (AMD EPYC)."]}}